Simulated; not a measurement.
{"formula": "La2ZnGa", "space_group": "Fm-3m", "property": "plasma frequency and Fermi velocity", "method": {"name": "r²SCAN", "program": "The DFT code and BoltzTraP2 26.3.1", "known_error": "In our tests on 28 metals, its plasma frequencies missed the measured ones by 13% in the median and were mostly too high, most of all in the magnets Fe and FeSn, at 1.7 and 2.6 times the measured."}, "notes": ["BoltzTraP2 interpolated the bands from 1059 irreducible k-points. The sums over the Fermi surface are at 300 K, without spin–orbit coupling. The plasma frequency is Drude's, unscreened. All electrons are taken to have one mean free path λ, which isn't calculated. Correlations that make electrons heavier are left out."], "structure": {"cell": {"a": 7.533}, "sites": [["La", "8c", 0.25, 0.25, 0.25], ["Zn", "4a", 0, 0, 0], ["Ga", "4b", 0.5, 0.5, 0.5]], "relaxed_in": "r²SCAN", "starting_structure": "a calculated one from the Alexandria database"}, "values": {"plasma_frequency_eV": 3.31, "rms_fermi_velocity_1e5_m_per_s": 3.44, "resistivity_times_mean_free_path_1e-16_ohm_m2": 20.0}, "ground_state": {"method": "r²SCAN", "program": "dft", "energy_above_hull_meV_per_atom": 25, "magnetic_order": "none"}, "notes_on_the_results": {"notes": ["On their own k-mesh, these sums have 0.95 states per eV and atom at the Fermi level."]}, "run_times": {"this_property": ["r²SCAN single point with band energies, 8 runs (4 atoms, 432 k-points): from 6 s (bands at 35 k-points) to 24 s (bands at 320 k-points) on 4 vCPUs (AMD EPYC), summing to 2.1 min.", "r²SCAN single point with band energies (4 atoms, 432 k-points, bands at 1,059 k-points): 9 s on 16 vCPUs (AMD EPYC).", "BoltzTraP2, band interpolation and Boltzmann transport, 5 runs (4 atoms, 4 bands): from 8 s (35 irreducible k-points) to 25 s (1,059 irreducible k-points) on 4 vCPUs (AMD EPYC), summing to 68 s.", "Together these used 15 vCPU-minutes."]}}